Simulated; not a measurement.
{"formula": "PtAuIn4", "space_group": "P4/mmm", "property": "Mössbauer parameters", "of": {"nucleus": "197Au"}, "method": {"name": "r²SCAN", "program": "dft", "known_error": "Those of linear gold(I) were 11 to 38% too small, and those of square-planar gold(III) up to 1.9 mm/s off, most of all where the measured one is near zero."}, "notes": ["Spin–orbit coupling is left out, which can move the gradients at and beside Pt, Au and In. In our tests it moved some heavy elements' by next to nothing, and Bi's in Bi₂Se₃ by over half.", "The line was fitted to shifts from −1.47 to +2.45 mm/s, so one outside that range may be further off."], "values": {"sites": {"Au": {"isomer_shift_mm_per_s": null, "quadrupole_splitting_mm_per_s": -0.14, "Vzz_1e21_V_per_m2": -1.29, "asymmetry": 0, "Vzz_axis": "along c"}}}, "structure": {"cell": {"a": 4.575, "c": 6.502}, "sites": [["Pt", "1a", 0, 0, 0], ["Au", "1d", 0.5, 0.5, 0.5], ["In", "4i", 0, 0.5, 0.2421]], "relaxed_in": "r²SCAN", "starting_structure": "a calculated one from the Alexandria database"}, "ground_state": {"method": "r²SCAN", "program": "dft", "energy_above_hull_meV_per_atom": 1, "magnetic_order": "none"}, "notes_on_the_results": {"notes": ["The parameters are for atoms at rest. Velocities are for the γ ray of 77.3 keV. The splitting has the sign of eQVzz, for the ground level's tabulated quadrupole moment Q of +547 mb (Stone, IAEA, INDC(NDS)-0833, 2021).", "At Au the isomer shift comes out as +4.17 mm/s.", "At Au, a coarser mesh of k-points changes the quadrupole splitting by 0.02 mm/s.", "By Löwdin's projections in the DFT code, Au's d orbitals hold 9.59 electrons, and dxy + dx²−y² − (dxz + dyz)/2 − dz² is 0.00, with z along the axis of Vzz. These counts move charge from anions to cations, so they compare only between sites with like neighbours, and to about 0.03 electron. A positive imbalance makes Vzz more positive, but uneven p orbitals, which aren't counted, often outweigh it.", "The isomer shift is against a source in Pt, from the density at the nucleus by a straight line that is fitted to the measured shifts of 12 sites. It misses those by nearly a fifth of their range, so the shift isn't given as a value."]}, "run_times": {"this_property": ["r²SCAN single point with electric field gradients (6 atoms, 2,916 k-points): 26 s on 4 vCPUs (Intel Xeon).", "r²SCAN single point with electric field gradients on a coarser k-mesh as a check (6 atoms, 1,372 k-points): 14 s on 4 vCPUs (Intel Xeon).", "r²SCAN single point (6 atoms, 640 k-points): 15 s on 4 vCPUs (AMD EPYC).", "Together these used 3.7 vCPU-minutes."]}}